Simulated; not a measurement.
{"formula": "Ca2YMg6", "space_group": "P6/mmm", "property": "optical response and colour of a metal", "method": {"name": "r²SCAN", "program": "dft", "known_error": "In our tests on 21 metals, its reflectance near 633 nm missed the measured one by 4 percentage points in the median, but by 19 to 28 in copper, TiN and AuAl₂, and in an earlier test by 38 in VN."}, "notes": ["The spectrum is that of independent particles, without local fields or spin–orbit coupling. The free electrons' damping isn't calculated, but taken as 0.1 eV. The transitions between bands are smeared by 0.1 eV, and their lifetimes, which would smooth peaks and dips, are left out.", "A reflectance is a flat surface's at normal incidence, and the colour is that of its mirror reflection in daylight. They and ε are means over polarisations. The film is free-standing and has that mean ε, and the sunlight is AM1.5G. The sphere is far smaller than the wavelength, and a value for a range is a mean over photon energy. The dip is the lowest clear local minimum from 390 to 750 nm, and its place is only rough.", "The lowest plasmon is taken as the first energy at which ε₁ rises through zero with an ε₂ under 2, or under 5 if that zero is sharp. The strongest peak of energy loss can lie far higher. Over 8 eV ε₁ often grazes zero, so the plasmon can be many eV wide, and another zero could have counted. Its energy hasn't been tested against measurement."], "values": {"unscreened_plasma_energy_of_free_electrons_eV": 4.29, "least_unscreened_plasma_energy_over_polarisations_eV": 3.83, "polarisation_of_plasmon_and_onset": "along c", "lowest_plasmon_eV": 10.62, "interband_onset_eV": null, "reflectance_percent": {"450 nm": 64, "550 nm": 63, "633 nm": 65, "650 nm": 66}, "permittivity_at_633_nm": {"ε1": -8.8, "ε2": 9.7}, "dip_in_reflectance": {"wavelength_nm": 570, "reflectance_percent": 61}, "interband_ε2": {"0.5 eV": 102, "0.75 eV": 47, "1 eV": 25, "1.25 eV": 15, "1.5 eV": 9.9, "2 eV": 9.2, "3 eV": 5.5, "5 eV": 3.1}, "plasmonic_quality_−ε1/ε2_at_633_nm": 0.91, "colour_CIELAB": {"L*": 84, "a*": -1, "b*": 0, "C*": 1}, "sunlight_absorbed_by_an_opaque_piece_percent": 27, "daylight_through_a_10_nm_film_percent": 37, "width_of_hyperbolic_range_eV": 0.0, "absorption_of_a_small_sphere_in_water_um2_per_um3": {"400 to 700 nm": 29, "700 to 1350 nm": 5.0}, "mean_interband_ε2_from_800_to_2500_nm": 34}, "structure": {"cell": {"a": 9.13, "c": 3.494}, "sites": [["Ca", "2c", "1/3", "2/3", 0], ["Y", "1a", 0, 0, 0], ["Mg", "6k", 0.3296, 0, 0.5]], "relaxed_in": "r²SCAN", "starting_structure": "a calculated one from the Alexandria database"}, "ground_state": {"method": "r²SCAN", "program": "dft", "energy_above_hull_meV_per_atom": 80, "magnetic_order": "none"}, "notes_on_the_results": {"notes": ["The free electrons' plasma energy is 4.29 eV (3.8 across c and 5.1 along c). The plasmon is given for light polarised along c, where the crystal conducts best. With the transitions between bands, the lowest plasmon lies at 10.62 eV, where that polarisation's ε₁ rises through zero and ε₂, with the free electrons' part, is 0.11.", "For light polarised along c, the ε₂ of the transitions between bands is already over 1 at 0.3 eV, the lowest energy that is looked at, so no onset is given. A clear window, in which it stays under 1 just above the plasmon, is looked for only where the plasmon lies under 5 eV.", "At 633 nm, by axis, ε is −6.6 + 10i across c and −13 + 8.7i along c. Depending on the polarisation, it reflects 59% across c and 76% along c, a contrast of 17 points.", "The absorption of a small sphere of it in water has no strong, clear peak between 0.5 and 5 eV, but rises to 168 μm² per μm³ by 5 eV. The sphere's plasmon needs ε₁ near −3.5 and a small ε₂."]}, "run_times": {"this_property": ["r²SCAN single point with independent-particle optics (9 atoms, 325 k-points, 132 bands, k·p interpolation between the k-points): 73 s on 4 vCPUs (AMD EPYC)."]}}